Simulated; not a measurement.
{"formula": "FePt2", "space_group": "Cmcm", "property": "relaxed structure and formation energy", "method": {"name": "r²SCAN", "program": "our DFT code", "known_error": "On magnetic metals in our tests, it missed measured formation enthalpies by 0.08 eV per atom and volumes by 2% on average. Its competing phases and elements may have used one too. Put on one zero, their energies agreed within 0.13 meV per atom in nine of ten, but about one magnetic run in fifty ended in another state."}, "notes": ["A learned potential took the relaxation's first steps, and DFT finished it. No distortion of lower symmetry was looked for, except any that an order of spins or orbitals brings, so the crystal may be unstable against one.", "The values with spin–orbit coupling rest on a further run, with no atom moved and the spins started along c. All the others leave it out. In our tests on six compounds, our DFT code and VASP differed by 0.01 eV per atom on average in the coupling's effect on the formation energy.", "The hull is built from a list of measured and predicted phases of these elements, in the same method. Most of those were relaxed by a learned potential and then loosely by DFT, which in a few left the potential's cell as it was.", "In our tests the cohesive energies of 22 transition metals missed by 0.4 eV per atom on average, and a compound carries its elements' errors in proportion.", "The states at the Fermi level are averaged over about 0.1 eV.", "A label such as Pt1 counts that element's sites, in the structure's order.", "The formation energy is relative to ferromagnetic bcc Fe and fcc Pt.", "r²SCAN puts the magnetic metals Cr, Fe and Co too low in energy beside many of their compounds, so one that has been made can seem unstable, most of all where that element is among its competing phases. In our tests, the formation energies of CoSb, Co₂P, Zr₂Co, HfCo₂, FeGe, FeSi and Cr₃Si lay about 0.1 to 0.2 eV per atom above measured ones, but those of Pt's alloys with Cr or Fe (CrPt₃, FePt, FePt₃ and Fe₃Pt) lay about as far below.", "r²SCAN can give a metal moments that are too large, or that the real one lacks, and can choose the wrong order."], "structure": {"cell": {"a": 3.81, "b": 11.589, "c": 3.928}, "sites": [["Fe", "4c", 0, 0.0856, 0.25], ["Pt", "4c", 0, 0.4216, 0.25], ["Pt", "4c", 0, 0.746, 0.25]], "relaxed_in": "r²SCAN", "before_relaxation": {"source": "a calculated one from the Alexandria database", "space_group": "Cmcm", "cell": {"a": 3.826, "b": 11.69, "c": 3.939}, "sites": [["Fe", "4c", 0, 0.0849, 0.25], ["Pt", "4c", 0, 0.422, 0.25], ["Pt", "4c", 0, 0.7459, 0.25]]}}, "values": {"formation_energy_eV_per_atom": -0.295, "energy_above_hull_meV_per_atom": 16, "cohesive_energy_eV_per_atom": 5.64, "band_gap_eV": 0.0, "states_at_fermi_level_per_eV_per_atom": 0.65, "unenhanced_sommerfeld_coefficient_mJ_per_K2_per_mol_of_atoms": 1.52, "density_g_per_cm3": 17.08, "volume_Å3_per_atom": 14.45, "magnetic_order": "ferromagnetic", "kind_of_order_is_decided_in_this_method": true, "net_moment_μB_per_formula_unit": 3.94, "formation_energy_with_spin_orbit_eV_per_atom": -0.277, "band_gap_with_spin_orbit_eV": 0.0, "states_at_fermi_level_with_spin_orbit_per_eV_per_atom": 0.66, "dimensions_of_bonding": 3, "is_polar": false, "nearest_neighbours_Å": {"Fe–Pt": 2.66, "Pt–Pt": 2.68}, "neighbours": {"Fe": "10 Pt at 2.66 to 2.77 Å and 2 Fe at 2.79 Å [cuboctahedron]", "Pt1": "6 Pt (2 at 2.68, 2 at 2.76 and 2 at 2.79 Å) and 6 Fe (2 at 2.69 and 4 at 2.74 Å) [cuboctahedron]", "Pt2": "4 Fe (2 at 2.66 and 2 at 2.77 Å) and 8 Pt (4 at 2.74, 2 at 2.76 and 2 at 2.79 Å) [cuboctahedron]"}, "lowest_mixture_of_other_formulas": [{"formula": "FePt3", "space_group": "Pm-3m", "share_of_atoms": 0.667, "formation_energy_eV_per_atom": -0.297, "structure_is_from": "the Materials Project"}, {"formula": "FePt", "space_group": "P4/mmm", "share_of_atoms": 0.333, "formation_energy_eV_per_atom": -0.341, "structure_is_from": "the Materials Project"}], "energy_above_that_mixture_meV_per_atom": 16}, "notes_on_the_results": {"notes": ["Another structure of this formula, one from Alexandria in space group I4/mmm, lies 13 meV per atom below the crystal. That structure has a formation energy of −0.308 eV per atom and 14.4 Å³ per atom, and is listed with 3 atoms in its primitive cell. On its own mesh of k-points, that structure's gap is zero in r²SCAN."]}, "run_times": {"relaxation_and_ground_state": ["The learned potential PET-OMat, first guess at the structure, which DFT may not use (6 atoms): 11 s on 4 vCPUs (Intel Xeon).", "Our DFT code, r²SCAN single point, 10 runs: from 10 s (6 atoms, 120 k-points, spin-polarised) to 31 s (12 atoms, 240 k-points, spin-polarised, light settings) on 4 vCPUs (AMD EPYC), summing to 3.4 min.", "Our DFT code, r²SCAN single point, 6 runs (12 atoms, spin-polarised): from 9 s (300 k-points, light settings) to 20 s (540 k-points) on 16 vCPUs (AMD EPYC), summing to 83 s.", "Our DFT code, r²SCAN relaxation, 5 runs (spin-polarised): from 13 s (6 atoms, 480 k-points, 5 steps) to 41 s (12 atoms, 245 k-points, 7 steps) on 16 vCPUs (AMD EPYC), summing to 2.4 min.", "Our DFT code, r²SCAN single point (6 atoms, 480 k-points, spin-polarised, light settings): 36 s on 4 vCPUs (AMD EPYC).", "Our DFT code, r²SCAN single point with band energies (6 atoms, 972 k-points, bands at 375 k-points, spin-polarised): 17 s on 16 vCPUs (AMD EPYC).", "Our DFT code, r²SCAN single point with density of states (6 atoms, 288 k-points, 2,304-point k-mesh for the density of states, spin-polarised): 10 s on 16 vCPUs (AMD EPYC).", "Our DFT code, r²SCAN+SOC single point with density of states (6 atoms, 288 k-points, 2,304-point k-mesh for the density of states): 1.8 min on 16 vCPUs (AMD EPYC).", "Together these used 1.9 vCPU-hours."]}}